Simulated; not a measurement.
{"formula": "Ti2Fe2RhIrGa2", "space_group": "P-4m2", "property": "a calculation that gave no result", "of": {"calculation": "magnetocrystalline anisotropy", "settings": {"functional": "r2SCAN", "self-consistent": false}}, "method": {"name": "magnetocrystalline anisotropy, for the crystal as relaxed in r²SCAN", "program": "dft"}, "notes": ["The remaining notes are on the crystal's structure and ground state.", "r²SCAN puts the magnetic metals Cr, Fe and Co too low in energy beside many of their compounds, so one that has been made can seem unstable, most of all where that element is among its competing phases."], "caution": "The crystal's structure or ground state is in some doubt; see the notes after the results.", "structure": {"cell": {"a": 4.205, "c": 5.947}, "sites": [["Ti", "2g", 0, 0.5, 0.2492], ["Fe", "1a", 0, 0, 0], ["Fe", "1c", 0.5, 0.5, 0.5], ["Rh", "1b", 0.5, 0.5, 0], ["Ir", "1d", 0, 0, 0.5], ["Ga", "2g", 0, 0.5, 0.7525]], "relaxed_in": "r²SCAN", "starting_structure": "a calculated one from the Open Quantum Materials Database"}, "ground_state": {"method": "r²SCAN", "program": "dft", "energy_above_hull_meV_per_atom": 50, "magnetic_order": "antiferromagnetic"}, "notes_on_the_results": {"notes": ["The anisotropy is not settled, since the spins' response to spin–orbit coupling comes out unstable. An unstable response may be the method's fault, or the calculated collinear order may be no minimum.", "The remaining notes are on the crystal's structure and ground state.", "Only some starts reach its moments, and DFT often gives such a metal moments that the real one lacks, so this one's may not be real."]}, "run_times": {"this_calculation": ["r²SCAN single point with force-theorem magnetic anisotropy, stopped by an error, 3 runs (16 atoms, 225 k-points, spin-polarised): 2.3 to 6.0 min each on 16 vCPUs (Intel Xeon), summing to 11 min."]}}